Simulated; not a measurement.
{"formula": "Ca2MnV2O8·2H2O", "space_group": "P-1", "property": "orbital make-up of the electronic states", "method": {"name": "r²SCAN+U (U = 1.7 eV on Mn and 1 eV on V), with Löwdin's projections of the states", "program": "our DFT code", "known_error": "In our tests on eleven compounds of Cr to Ni, VASP's U, which acts on other orbitals than our DFT code's, gave the d states 1 to 9 points more of the valence edge, in one made the lowest empty state another band's, and moved the d states' centre up by up to 0.4 eV and the anion's p down by up to 0.6 in the five where those were compared, while another choice of orbitals often changes a share by 10 to 60% of itself."}, "notes": ["Our DFT code projects the states on free atoms' orbitals, made orthogonal by Löwdin's method, and our own script averages over energy, so counts and shares are approximate.", "A shell's centre is the mean energy of the middle 80% of its filled states, over all its element's atoms, and its marks are the means around their 10% and 90% points. Its count includes its share of the bonds, so a formally empty shell has one too.", "What a shell has below the lowest energy that is counted, as in the 2s bands of N, O and F, is left out, so its count can be short.", "Energies are from the valence-band top, and states are counted down to −12 eV. A shell may have gaps between its marks, so its centre is a mean and needn't be a level. Weight in a distant band can pull a mark far out, and the centre too.", "The U lowers the filled states of the shell that it acts on and raises the empty ones, so these figures depend on its size.", "The shares of the highest filled and the lowest empty state are means over any states that are degenerate with them. Those within 0.3 eV can differ, since a flatter band nearby can outweigh that state.", "The rest of the states lies in shells that aren't named, such as most elements' outer s, or in no orbital, as between the atoms. Most metals' empty p shells aren't projected on, so their neighbours' counts and shares take in part of that weight.", "The empty d shell of Ca is projected on for the shares, and not for the counts.", "The d shell of Ca is wide enough to take in part of the neighbours' states, so its weight in the filled states can be too high.", "The remaining notes are on the crystal's structure and ground state.", "In our tests on oxides of divalent Mn or Ni, the gap in r²SCAN with a U was mostly too narrow, by up to 1.8 eV.", "r²SCAN+U can choose the wrong magnetic order, or give one to a crystal that really has none."], "caution": "The crystal's structure or ground state is in some doubt; see the notes after the results.", "structure": {"cell": {"a": 5.736, "b": 5.809, "c": 6.781, "alpha": 90.63, "beta": 75.35, "gamma": 72.05}, "sites": [["Ca", "2i", 0.3167, 0.4112, 0.7617], ["Mn", "1a", 0, 0, 0], ["V", "2i", 0.3526, 0.247, 0.2319], ["O", "2i", 0.0727, 0.148, 0.6976], ["O", "2i", 0.1161, 0.3, 0.104], ["O", "2i", 0.2953, 0.4795, 0.4137], ["O", "2i", 0.3686, 0.7497, 0.9364], ["O", "2i", 0.3893, 0.9794, 0.3343], ["H", "2i", 0.0776, 0.7476, 0.3399], ["H", "2i", 0.1933, 0.0577, 0.5668]], "relaxed_in": "r²SCAN+U (U = 1.7 eV on Mn and 1 eV on V)", "starting_structure": "a calculated one from the Open Quantum Materials Database"}, "values": {"filled_shells": {"Mn 3d": {"electrons_per_atom": 5.1, "centre_eV": -2.42, "lower_mark_eV": -5.0, "upper_mark_eV": -0.4}, "V 3d": {"electrons_per_atom": 2.9, "centre_eV": -4.39, "lower_mark_eV": -5.1, "upper_mark_eV": -3.2}, "O 2p": {"electrons_per_atom": 5.0, "centre_eV": -3.69, "lower_mark_eV": -6.6, "upper_mark_eV": -2.0}, "H 1s": {"electrons_per_atom": 0.4, "centre_eV": -8.5, "lower_mark_eV": -9.0, "upper_mark_eV": -5.5}}, "shares_within_0.3_eV_of_the_valence_band_top_percent": {"Mn 3d": 51, "O 2p": 37, "V 3d": 7, "Ca 3d": 1, "the rest": 5}, "shares_within_0.3_eV_of_the_conduction_band_bottom_percent": {"V 3d": 70, "O 2p": 23, "Ca 3d": 2, "Mn 3d": 1, "H 1s": 1, "the rest": 4}, "shares_of_the_highest_filled_state_percent": {"Mn 3d": 51, "O 2p": 41, "V 3d": 3, "Ca 3d": 1, "the rest": 4}, "shares_of_the_lowest_empty_state_percent": {"V 3d": 71, "O 2p": 19, "Ca 3d": 2, "H 1s": 2, "the rest": 6}, "other_spins_edge_below_the_valence_band_top_eV": 1.63, "other_spins_edge_above_the_conduction_band_bottom_eV": 0.08, "top_and_bottom_have_opposite_spins": false}, "ground_state": {"method": "r²SCAN+U", "program": "our DFT code", "energy_above_hull_meV_per_atom": 0, "magnetic_order": "ferromagnetic", "kind_of_order_is_decided_in_this_method": false}, "notes_on_the_results": {"notes": ["The remaining notes are on the crystal's structure and ground state.", "The magnetic order is undecided, since the lowest states are too close to rank with confidence."]}, "run_times": {"this_property": ["Our DFT code, r²SCAN+U single point with density of states, 2 runs (19 atoms, 100 k-points, 990-point k-mesh for the density of states, spin-polarised): 76 s to 2.8 min each on 16 vCPUs.", "Of these, the runs added for the analysis of the shells (methods run: r²SCAN+U) used 45 vCPU-minutes.", "Of these, the runs added for the analysis of the band edges (methods run: r²SCAN+U) used 20 vCPU-minutes.", "A calculation may also rest on runs that weren't added for it."]}}